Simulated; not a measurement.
{"formula": "RbNaBeBr4", "space_group": "P2_1/m", "property": "relaxed structure and formation energy", "method": {"name": "r²SCAN+rVV10", "program": "dft"}, "notes": ["A learned potential took the relaxation's first steps, and DFT finished it. No distortion of lower symmetry was looked for, except any that an order of spins or orbitals brings, so the crystal may be unstable against one.", "The hull is built from a list of measured and predicted phases of these elements, in the same method. Most of those were relaxed by a learned potential and then loosely by DFT, which in a few left the potential's cell as it was.", "A label such as Br1 counts that element's sites, in the structure's order.", "The formation energy is relative to bcc Rb, bcc Na, hcp Be and solid Br₂.", "Our list of phases has no other structure of this formula, so none was compared.", "The gap of a halide in r²SCAN+rVV10 is typically 25 to 35% too narrow, by our tests."], "values": {"formation_energy_eV_per_atom": -1.605, "energy_above_hull_meV_per_atom": 6, "cohesive_energy_eV_per_atom": 3.29, "band_gap_eV": 5.01, "gap_is_direct": true, "least_direct_gap_eV": 5.01, "density_g_per_cm3": 3.59, "volume_Å3_per_atom": 28.88, "magnetic_order": "none", "dimensions_of_bonding": 3, "is_polar": false, "nearest_neighbours_Å": {"Be–Br": 2.16, "Na–Br": 2.89, "Rb–Br": 3.33}, "neighbours": {"Rb": "8 Br at 3.33 to 3.68 Å [1 more Br at 4.14 Å]", "Na": "6 Br at 2.89 to 3.07 Å [NaBr₆ trigonal prism]", "Be": "4 Br (1 at 2.16, 2 at 2.20 and 1 at 2.21 Å) [BeBr₄ tetrahedron]", "Br1": "1 Be at 2.21 Å, 1 Na at 3.06 Å and 3 Rb (1 at 3.50 and 2 at 3.68 Å)", "Br2": "1 Be at 2.16 Å, 1 Na at 2.89 Å and 1 Rb at 3.33 Å", "Br3": "1 Be at 2.20 Å, 2 Na at 3.03 and 3.07 Å and 2 Rb at 3.48 and 3.50 Å"}, "shortest_distances_of_other_pairs_Å": {"Na–Be": 3.43, "Rb–Be": 3.84}, "lowest_mixture_of_other_formulas": [{"formula": "RbBeBr3", "space_group": "C2/m", "share_of_atoms": 0.714, "formation_energy_eV_per_atom": -1.536, "structure_is_from": "OQMD"}, {"formula": "NaBr", "space_group": "Fm-3m", "share_of_atoms": 0.286, "formation_energy_eV_per_atom": -1.8, "structure_is_from": "the Materials Project"}], "energy_above_that_mixture_meV_per_atom": 6}, "structure": {"cell": {"a": 6.629, "b": 7.158, "c": 9.029, "beta": 109.28}, "sites": [["Rb", "2e", 0.2305, 0.25, 0.43], ["Na", "2e", 0.2765, 0.25, 0.95], ["Be", "2e", 0.7033, 0.25, 0.8159], ["Br", "2e", 0.8855, 0.25, 0.651], ["Br", "2e", 0.9118, 0.25, 0.0577], ["Br", "4f", 0.5076, 0.505, 0.2275]], "relaxed_in": "r²SCAN+rVV10", "before_relaxation": {"source": "a calculated one from the Alexandria database", "space_group": "P2_1/m", "cell": {"a": 6.892, "b": 7.391, "c": 9.184, "beta": 108.39}, "sites": [["Rb", "2e", 0.2312, 0.25, 0.4305], ["Na", "2e", 0.2766, 0.25, 0.9494], ["Be", "2e", 0.7126, 0.25, 0.8176], ["Br", "2e", 0.893, 0.25, 0.6563], ["Br", "2e", 0.9137, 0.25, 0.0543], ["Br", "4f", 0.4917, 0.5117, 0.2239]]}}, "notes_on_the_results": {"notes": ["Through its 6 Br, Na shares edges with 2 Na and 2 Be, and corners with 2 Be. Through its 4 Br, Be shares edges with 2 Na, and corners with 2 Na. That count leaves out Rb.", "No moments survive from a start with parallel spins.", "The band gap is direct, at Γ."], "on_the_method": {"known_error": "On compounds with a large volume per atom in our tests, it missed measured formation enthalpies by 0.06 eV per atom and volumes by 1.7% on average. Its competing phases and elements may have used any of our builds. Put on one zero, their energies agreed within 0.13 meV per atom in nine of ten, but about one magnetic run in fifty ended in another state."}}, "run_times": {"relaxation_and_ground_state": ["The learned potential PET-MAD, first guess at the structure, which DFT may not use (14 atoms): 12 s on 4 vCPUs (AMD EPYC).", "r²SCAN+rVV10 single point (14 atoms, 24 k-points, spin-polarised): 21 s on 4 vCPUs (Intel Xeon).", "r²SCAN+rVV10 single point (14 atoms, 96 k-points): 11 s on 16 vCPUs (Intel Xeon).", "r²SCAN+rVV10 relaxation (14 atoms, 24 k-points, 5 steps): 10 s on 16 vCPUs (Intel Xeon).", "r²SCAN+rVV10 single point with band energies (14 atoms, 24 k-points, bands at 84 k-points): 10 s on 16 vCPUs (Intel Xeon).", "r²SCAN+rVV10 single point with band energies (14 atoms, 24 k-points, bands at 5 k-points): 10 s on 4 vCPUs (Intel Xeon).", "Together these used 11 vCPU-minutes."]}}